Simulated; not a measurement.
{"fragment": "SiH2I2", "formula": "SiH2I2", "covered_by": "O*, 23 in the cell, or 17.0 a nm²", "face": "Mo₃Si(110)", "about": "Part of a network of reactions for the thermal atomic layer deposition of Mo3Si on itself. The slab was cut from the crystal at rev-vdW-DF2's lattice (a = 4.891 Å), and is 6.7 Å thick, with its lowest 44% of atoms held and Si outermost. In rev-vdW-DF2 it had the lowest surface energy of 15 endings of 5 low-index faces that aren't polar, each in its smallest cell, at chemical potentials midway between those of the film's equilibria with its two neighbouring solids. In rev-vdW-DF2's tests of this slab with Cl, CO and an adatom, a finer k-mesh than the energies' moved an energy of adsorption by up to 0.008 eV (0.5%), a wider cell (where the site was the same) by 0.005 eV (0.3%), and more held layers by 0.05 eV (3.1%), where the percentages are of those energies' mean size.", "method": "Plane-wave PAW DFT in our DFT code. rev-vdW-DF2 made the structures and vibrations, from starts that learned potentials proposed, and r²SCAN+rVV10, optB88-vdW and RPBE are single points on those structures. optB88-vdW is close kin to rev-vdW-DF2, so their agreement shows little. RPBE has no dispersion, so it binds large fragments too weakly, to the slab and to each other. A star marks what is adsorbed. Energies are electronic, with no zero-point energy unless they say so. PET-MAD ran with D3 dispersion. The slab is Mo48Si24, with its lowest 32 atoms held, in a cell of 1.35 nm² by 25 Å, with a dipole correction. Its k-mesh is 2×2 shifted for structures and 3×3 shifted for energies, which are extrapolated from a Gaussian smearing of 0.2 eV. Each energy had a search for lower electronic states. rev-vdW-DF2's also tested for a magnet, and the other methods have spin only where it found one. In a bond or a structure the slab's atoms are marked (s) and the layer's (l), and z is from the slab's highest atom under the layer alone. Atoms count as bonded within 1.22 times the sum of their covalent radii plus 0.1 Å, and hollows of different stacking aren't told apart. Wavenumbers are with the slab held still, so by the reduced mass the stretch of a bond to one of its atoms is too low, by up to about half where that atom is much the lighter. The layer is held still too, so the stretch of a heavy atom's bond to one of its light atoms can be several times too low. The layer's copies are spectators, and whatever the equation names is added to them. Every structure has that same count, which stay whole on the slab but are arranged anew, and its energy is taken against the layer alone, as its own search arranged it, which needn't be the lowest way. What is added can squeeze the spectators into the rest of a small cell, which can cost more than on a wide face at this coverage. Only a metal atom that is added, bare or in a complex, may bond to spectators, and not if one of its ligands is their like. Any other bond to one counts as another species, and so as another step. Whether such a layer would form, or last at a process's temperature, isn't tested here.", "the_layer_alone_in_rev-vdW-DF2": {"copies_by_their_bonds": {"O to 2 Mo and 1 Si": 15, "O to 1 Mo and 1 Si": 3, "O to 2 Si": 2, "O to 1 Mo and 2 Si": 1, "O to 4 Mo and 1 Si": 1, "O to 3 Mo and 1 Si": 1}, "copies_under_a_slab_atom": 3, "it_rebuilds_the_face": "It moves atoms of the slab by up to about 1.2 Å."}, "known_errors": ["Against 9 binding energies of H, O and small molecules on Ru, Rh and Ir, derived from measurements, the mean absolute error was 0.33 eV (29% of the mean size) in rev-vdW-DF2, 0.49 (43%) in r²SCAN+rVV10, 0.33 (29%) in optB88-vdW and 0.29 (25%) in RPBE. In rev-vdW-DF2, all of them were too strong. RPBE's error is mostly that of NH₃ and two alkanes, which it binds too weakly or not at all. In rev-vdW-DF2, 7 differences between them of over 0.2 eV (0.61 on average) were 25% off, and 100% had the right sign. So rev-vdW-DF2 missed our pass mark (0.2 eV and 25%, with differences under 50% off and 85% right in sign). Trends between faces are barely tested. No measured case had a halogen, a precursor or a large ligand, or was on Mo or a compound.", "That check is of clean faces. Among spectators only two values were checked, water's binding among O on Ru and CO's barrier to burning among O on Rh (with 0.44 of a layer, against the measured 0.5), and the mean absolute error was 0.18 eV (20% of the mean size) in rev-vdW-DF2, 0.33 (37%) in r²SCAN+rVV10, 0.18 (21%) in optB88-vdW and 0.27 (30%) in RPBE. These are too few for a pass.", "A lower arrangement may exist. A fragment that is no step's reactant has seldom had such a start.", "Of 161 random states and tops on covered faces, a search twice as long from another seed found one lower by over 0.1 eV for 29 (18%), by 1.12 eV at most, and only a higher one for 25. It found one for 1 of the 2 that had none.", "In 14 random cases with no spin in the narrower cells, VASP's r²SCAN+rVV10 gave the saddles' heights over their two ends within 0.008 eV of this program's on average (1.0% of their mean size), and 0.04 eV at worst."], "search": "The learned potential PET-MAD relaxed 112 starts, and then 96 changes to the lowest. The starts brought the free molecule down onto the layer or into a hole in it, or took its poses from the clean face, so a lower form may lie behind a barrier. Some were set aside, as two spectators came within bonding distance (30 starts); one of the slab's atoms left its site (18 starts); it broke up (8 starts); it bonded to a spectator (6 starts). Another learned potential relaxed the lowest again. DFT relaxed 6 of the proposed structures.", "reaction": "SiH2I2(g) → SiH2I2*", "its_energy_eV": {"covered": {"r²SCAN+rVV10": -1.71, "optB88-vdW": -1.4, "RPBE": -0.56, "signs": "agree"}, "clean": {"rev-vdW-DF2": -1.87, "r²SCAN+rVV10": -1.96, "optB88-vdW": -1.75, "RPBE": -0.91}}, "rise_from_the_clean_face_eV": {"r²SCAN+rVV10": 0.25, "optB88-vdW": 0.34, "RPBE": 0.35, "signs": "agree"}, "in_rev-vdW-DF2": {"bonded": "I to 1 Si", "bonded_on_the_clean_face": "Si to 2 Mo and 2 Si; H to 1 Mo (×2)", "bonds_to_the_slab_Å": {"I1–Si(s)": [2.57]}, "own_bonds_Å": {"I1–Si2": 2.6, "Si2–H3": 1.48, "Si2–H4": 1.48, "Si2–I5": 2.42}, "bader_charge_e": 0.27, "bader_charges_e": {"I1": -0.37, "Si2": 2.25, "H3": -0.58, "H4": -0.56, "I5": -0.48}, "work_function_eV": {"the_layer_alone": 6.15, "with_it": 4.85}, "to_the_nearest_spectators_Å": ["H4–O(l) 2.36", "H3–O(l) 2.93", "H3–O(l) 2.94"], "structure_Å": "I1 0.00 0.00 2.45; Si2 2.60 -0.19 2.49; H3 3.04 1.18 2.15; H4 2.84 -1.30 1.56; I5 3.15 -0.73 4.79; Si(s) -0.30 -0.89 0.05; O(l) 3.40 -2.07 -0.61; O(l) 5.13 2.09 0.29; O(l) 2.86 3.45 0.28"}, "notes": ["SiH2I2* is bound differently on the clean face (Si to 2 Mo and 2 Si; H to 1 Mo (×2)), so the two faces' values are of unlike states."], "doubts": ["Some of these results are doubtful; see the notes after them."], "notes_on_the_results": {"doubts": ["SiH2I2*, with the layer, moves an atom of the slab by about 1.77 Å, so it doesn't simply lie on the face as that was cut.", "On PET-MAD 30 of 112 starts of SiH2I2* broke up, so it may split where it reaches the slab, as most of those starts put it in a ready hole in the layer. Its state is only the lowest that stayed whole.", "In rev-vdW-DF2 2 of 5 starts of SiH2I2* on the clean face didn't stay as they were. The lowest of those became SiHI2* + H*, 0.04 eV below the given state, which may be short-lived.", "On PET-MAD 36 of 112 starts of SiH2I2* on the clean face broke up, so it may split as it lands. Its state is only the lowest that stayed whole."]}, "run_times": ["a search for a fragment's layers with the learned potential PET-MAD (104 atoms): 3,660 s on 16 vCPUs (AMD EPYC).", "anneals by molecular dynamics, and relaxations with a learned potential, and not DFT (95 atoms): 125 s on one shared H100.", "relaxations with a learned potential, and not DFT, 2 runs (95 to 100 atoms): 2 to 3 s each on one shared H100.", "rev-vdW-DF2 relaxation of a slab in our DFT code, 11 runs (95 to 100 atoms): 105 to 667 s each on 16 vCPUs (AMD EPYC, Intel Xeon).", "rev-vdW-DF2 single point on a slab in our DFT code, with a search for lower electronic states, 6 runs (95 to 100 atoms): 22 to 1,166 s each on 16 vCPUs (AMD EPYC, Intel Xeon).", "a search for a fragment's poses with the learned potential PET-MAD (77 atoms): 943 s on 16 vCPUs (AMD EPYC).", "a search for a fragment's poses among spectators with the learned potential PET-MAD (100 atoms): 1,024 s on 16 vCPUs (Intel Xeon).", "r²SCAN+rVV10 single point on a slab in our DFT code, with a search for lower electronic states, 3 runs (95 to 100 atoms): 195 to 768 s each on 16 vCPUs (AMD EPYC, Intel Xeon).", "optB88-vdW single point on a slab in our DFT code, with a search for lower electronic states, 3 runs (95 to 100 atoms): 69 to 116 s each on 16 vCPUs (AMD EPYC, Intel Xeon).", "RPBE single point on a slab in our DFT code, with a search for lower electronic states, 3 runs (95 to 100 atoms): 52 to 131 s each on 16 vCPUs (AMD EPYC, Intel Xeon).", "rev-vdW-DF2 force constants of an adsorbate by finite differences in our DFT code (100 atoms): 449 s on 16 vCPUs (AMD EPYC)."]}